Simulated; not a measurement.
{"material": "amorphous Si₀.₉Zr₀.₁O₁.₂₂N₀.₅₂ on GaN", "family": "amorphous insulators on GaN and silicon carbide", "design": {"channel": "GaN", "host": "Si", "guest": "Zr", "share": 0.1, "nitrogen": 0.3}, "what": "one periodic stack of amorphous Si₀.₉Zr₀.₁O₁.₂₂N₀.₅₂ and GaN(0001), with two interfaces", "formula": "Ga120Zr5H18N146O62Si41", "method": "Quenched from the melt with the learned potential PET-MAD, and partly relaxed in r²SCAN with the channel's inner planes held. The barriers use this stack's line-up, HSE06 edges for the channel, and dielectric-dependent PBE0 edges for the vibrating glass. The channel is two mirrored halves, whose backs are capped with hydrogen and face each other across a gap.", "check_against_measurements": {"summary": "Barriers for holes were compared with 18 photoemission values from three groups, mostly of simple oxides on GaN. A change of insulator within one group's values was 0.63 eV off, against 1.03 eV for predicting no change, but among the metal oxides alone it was hardly better than predicting no change. Barriers for electrons failed the same check (1.6 eV off, no better than no change), and oxynitrides, the interface's own dipole and the other properties are unchecked.", "properties": {"barrier for holes": {"bar": "missed, with an error in a change of 0.63 eV, where 0.5 was allowed and predicting no change gives 1.03", "least_change_taken_as_resolved": "0.65 eV"}}, "failed": {"barrier for electrons": "an error in a change of 1.63 eV, against a bar of 0.50 and 1.60 for predicting no change"}}, "known_limit": "Against 12 measured cases on GaN and SiC, ten of this method's conduction edges were within about 0.8 eV, as often high as low. MgO's was about 3 eV too low, and that of an oxide of Al and Ti 1.5 eV too high. So a change in the barrier for electrons between insulators was no better than predicting none.", "caveats": ["By our own rule, a cell is partly crystallised if its cations' strongest Bragg peak is over half a perfect crystal's. Glassy ones have 0.15 to 0.4 of it, and some lie between.", "The hybrid's gaps of these glasses can miss those of real films by about 2 eV either way. Silica's is 9.9 eV against a measured 8.9 (Afanas'ev and Stesmans, 2000), and MgO's barriers on GaN are 2.3 eV for holes and 0.1 for electrons, against a measured 1.2 and 2.8 (Supardan and colleagues, 2019)."], "against_photoemission": "This very pair wasn't compared. In the check's SiO₂ on GaN, the barrier for holes is within 0.1 eV of the median of 2 series of measurements (whose values span 1.2 eV). Nitrogen moves the valence edge, and this design may miss by another amount.", "quench_ps": 13.8, "partly_crystallised": false, "strongest_bragg_peak_of_the_cations": 0.177, "barriers_ev": {"electrons": null, "holes": null}, "r2scan_gap_at_one_k_point_ev": 0.087, "largest_force_left_ev_angstrom": 0.078, "structure_from_learned_potential": {"lattice_angstrom": [[9.567, 5.524, 0.0], [-9.567, 5.524, 0.0], [0.0, 0.0, 46.252]], "sites_fractional": [["Ga", 0.0064, 0.5023, 0.6067], ["Ga", 0.1827, 0.8386, 0.6096], ["Ga", 0.013, 0.0026, 0.6042], ["Ga", 0.1711, 0.3358, 0.6095], ["Ga", 0.3351, 0.6646, 0.6064], ["Ga", 0.3486, 0.178, 0.6059], ["Ga", 0.5008, 0.5054, 0.6044], ["Ga", 0.6838, 0.8318, 0.6051], ["Ga", 0.5093, 0.0037, 0.6059], ["Ga", 0.6639, 0.3313, 0.606], ["Ga", 0.8337, 0.6521, 0.6068], ["Ga", 0.84, 0.1634, 0.6039], ["N", 0.1744, 0.6711, 0.5927], ["N", 0.3426, 0.0066, 0.5936], ["N", 0.1758, 0.1715, 0.5931], ["N", 0.3295, 0.5001, 0.5917], ["N", 0.5095, 0.8323, 0.5963], ["N", 0.5046, 0.3441, 0.5903], ["N", 0.6733, 0.6655, 0.5918], ["N", 0.8443, 0.9976, 0.5908], ["N", 0.6717, 0.1667, 0.5921], ["N", 0.8359, 0.4907, 0.5914], ["N", 0.008, 0.8299, 0.596], ["N", 0.0061, 0.3338, 0.5937], ["Ga", 0.1673, 0.6671, 0.5506], ["Ga", 0.3337, 0.0007, 0.5507], ["Ga", 0.1685, 0.1688, 0.5505], ["Ga", 0.3318, 0.4993, 0.5501], ["Ga", 0.5008, 0.8327, 0.5507], ["Ga", 0.5006, 0.3348, 0.5492], ["Ga", 0.6674, 0.6658, 0.5499], ["Ga", 0.8347, 0.9997, 0.5491], ["Ga", 0.6672, 0.1676, 0.55], ["Ga", 0.8334, 0.4983, 0.55], ["Ga", 0.0011, 0.8319, 0.5513], ["Ga", 0.0019, 0.3345, 0.5509], ["N", 0.0, 0.5, 0.5366], ["N", 0.1667, 0.8333, 0.5366], ["N", 0.0, 0.0, 0.5366], ["N", 0.1667, 0.3333, 0.5366], ["N", 0.3333, 0.6667, 0.5366], ["N", 0.3333, 0.1667, 0.5366], ["N", 0.5, 0.5, 0.5366], ["N", 0.6667, 0.8333, 0.5366], ["N", 0.5, 0.0, 0.5366], ["N", 0.6667, 0.3333, 0.5366], ["N", 0.8333, 0.6667, 0.5366], ["N", 0.8333, 0.1667, 0.5366], ["Ga", 0.0, 0.5, 0.4943], ["Ga", 0.1667, 0.8333, 0.4943], ["Ga", 0.0, 0.0, 0.4943], ["Ga", 0.1667, 0.3333, 0.4943], ["Ga", 0.3333, 0.6667, 0.4943], ["Ga", 0.3333, 0.1667, 0.4943], ["Ga", 0.5, 0.5, 0.4943], ["Ga", 0.6667, 0.8333, 0.4943], ["Ga", 0.5, 0.0, 0.4943], ["Ga", 0.6667, 0.3333, 0.4943], ["Ga", 0.8333, 0.6667, 0.4943], ["Ga", 0.8333, 0.1667, 0.4943], ["N", 0.1667, 0.6667, 0.4805], ["N", 0.3333, 1.0, 0.4805], ["N", 0.1667, 0.1667, 0.4805], ["N", 0.3333, 0.5, 0.4805], ["N", 0.5, 0.8333, 0.4805], ["N", 0.5, 0.3333, 0.4805], ["N", 0.6667, 0.6667, 0.4805], ["N", 0.8333, 1.0, 0.4805], ["N", 0.6667, 0.1667, 0.4805], ["N", 0.8333, 0.5, 0.4805], ["N", 0.0, 0.8333, 0.4805], ["N", 1.0, 0.3333, 0.4805], ["Ga", 0.1667, 0.6667, 0.4382], ["Ga", 0.3333, 1.0, 0.4382], ["Ga", 0.1667, 0.1667, 0.4382], ["Ga", 0.3333, 0.5, 0.4382], ["Ga", 0.5, 0.8333, 0.4382], ["Ga", 0.5, 0.3333, 0.4382], ["Ga", 0.6667, 0.6667, 0.4382], ["Ga", 0.8333, 1.0, 0.4382], ["Ga", 0.6667, 0.1667, 0.4382], ["Ga", 0.8333, 0.5, 0.4382], ["Ga", 0.0, 0.8333, 0.4382], ["Ga", 1.0, 0.3333, 0.4382], ["N", 0.0, 0.5, 0.4243], ["N", 0.1667, 0.8333, 0.4243], ["N", 0.0, 0.0, 0.4243], ["N", 0.1667, 0.3333, 0.4243], ["N", 0.3333, 0.6667, 0.4243], ["N", 0.3333, 0.1667, 0.4243], ["N", 0.5, 0.5, 0.4243], ["N", 0.6667, 0.8333, 0.4243], ["N", 0.5, 0.0, 0.4243], ["N", 0.6667, 0.3333, 0.4243], ["N", 0.8333, 0.6667, 0.4243], ["N", 0.8333, 0.1667, 0.4243], ["Ga", 0.0, 0.5, 0.382], ["Ga", 0.1667, 0.8333, 0.382], ["Ga", 0.0, 0.0, 0.382], ["Ga", 0.1667, 0.3333, 0.382], ["Ga", 0.3333, 0.6667, 0.382], ["Ga", 0.3333, 0.1667, 0.382], ["Ga", 0.5, 0.5, 0.382], ["Ga", 0.6667, 0.8333, 0.382], ["Ga", 0.5, 0.0, 0.382], ["Ga", 0.6667, 0.3333, 0.382], ["Ga", 0.8333, 0.6667, 0.382], ["Ga", 0.8333, 0.1667, 0.382], ["N", 0.1667, 0.6667, 0.3682], ["N", 0.3333, 1.0, 0.3682], ["N", 0.1667, 0.1667, 0.3682], ["N", 0.3333, 0.5, 0.3682], ["N", 0.5, 0.8333, 0.3682], ["N", 0.5, 0.3333, 0.3682], ["N", 0.6667, 0.6667, 0.3682], ["N", 0.8333, 1.0, 0.3682], ["N", 0.6667, 0.1667, 0.3682], ["N", 0.8333, 0.5, 0.3682], ["N", 0.0, 0.8333, 0.3682], ["N", 1.0, 0.3333, 0.3682], ["H", 0.3333, 1.0, 0.3461], ["H", 0.1667, 0.1667, 0.3461], ["H", 0.3333, 0.5, 0.3461], ["H", 0.5, 0.8333, 0.3461], ["H", 0.6667, 0.6667, 0.3461], ["H", 0.6667, 0.1667, 0.3461], ["H", 0.8333, 0.5, 0.3461], ["H", 0.0, 0.8333, 0.3461], ["H", 1.0, 0.3333, 0.3461], ["Ga", 0.0031, 0.5047, 0.0011], ["Ga", 0.1614, 0.8334, 0.0034], ["Ga", 0.998, 0.012, 0.0018], ["Ga", 0.1492, 0.3175, 0.0038], ["Ga", 0.309, 0.6495, 0.0013], ["Ga", 0.3285, 0.1608, 0.9993], ["Ga", 0.4863, 0.4986, 0.999], ["Ga", 0.6501, 0.8236, 0.9986], ["Ga", 0.4893, 0.9956, 0.9985], ["Ga", 0.6738, 0.338, 0.999], ["Ga", 0.8231, 0.6637, 0.9996], ["Ga", 0.8182, 0.1612, 0.0037], ["N", 0.1585, 0.6708, 0.0168], ["N", 0.3281, 0.9963, 0.0146], ["N", 0.169, 0.1645, 0.0165], ["N", 0.3159, 0.4885, 0.0149], ["N", 0.4838, 0.8233, 0.0116], ["N", 0.499, 0.3342, 0.0107], ["N", 0.656, 0.6632, 0.0132], ["N", 0.8181, 0.9909, 0.0131], ["N", 0.6545, 0.1637, 0.0138], ["N", 0.8362, 0.5052, 0.0144], ["N", 0.9929, 0.837, 0.0104], ["N", 0.9879, 0.3313, 0.0137], ["Ga", 0.1661, 0.6671, 0.0582], ["Ga", 0.3337, 0.0002, 0.0568], ["Ga", 0.1683, 0.1666, 0.0578], ["Ga", 0.3322, 0.4989, 0.057], ["Ga", 0.498, 0.8325, 0.0555], ["Ga", 0.5, 0.3337, 0.0551], ["Ga", 0.6649, 0.6662, 0.056], ["Ga", 0.8308, 0.9977, 0.0566], ["Ga", 0.6641, 0.1667, 0.0566], ["Ga", 0.8338, 0.5006, 0.0566], ["Ga", 0.9987, 0.8333, 0.0562], ["Ga", 0.999, 0.3341, 0.0572], ["N", 0.0, 0.5, 0.07], ["N", 0.1667, 0.8333, 0.07], ["N", 0.0, 0.0, 0.07], ["N", 0.1667, 0.3333, 0.07], ["N", 0.3333, 0.6667, 0.07], ["N", 0.3333, 0.1667, 0.07], ["N", 0.5, 0.5, 0.07], ["N", 0.6667, 0.8333, 0.07], ["N", 0.5, 0.0, 0.07], ["N", 0.6667, 0.3333, 0.07], ["N", 0.8333, 0.6667, 0.07], ["N", 0.8333, 0.1667, 0.07], ["Ga", 0.0, 0.5, 0.1123], ["Ga", 0.1667, 0.8333, 0.1123], ["Ga", 0.0, 0.0, 0.1123], ["Ga", 0.1667, 0.3333, 0.1123], ["Ga", 0.3333, 0.6667, 0.1123], ["Ga", 0.3333, 0.1667, 0.1123], ["Ga", 0.5, 0.5, 0.1123], ["Ga", 0.6667, 0.8333, 0.1123], ["Ga", 0.5, 0.0, 0.1123], ["Ga", 0.6667, 0.3333, 0.1123], ["Ga", 0.8333, 0.6667, 0.1123], ["Ga", 0.8333, 0.1667, 0.1123], ["N", 0.1667, 0.6667, 0.1261], ["N", 0.3333, 1.0, 0.1261], ["N", 0.1667, 0.1667, 0.1261], ["N", 0.3333, 0.5, 0.1261], ["N", 0.5, 0.8333, 0.1261], ["N", 0.5, 0.3333, 0.1261], ["N", 0.6667, 0.6667, 0.1261], ["N", 0.8333, 1.0, 0.1261], ["N", 0.6667, 0.1667, 0.1261], ["N", 0.8333, 0.5, 0.1261], ["N", 0.0, 0.8333, 0.1261], ["N", 1.0, 0.3333, 0.1261], ["Ga", 0.1667, 0.6667, 0.1685], ["Ga", 0.3333, 1.0, 0.1685], ["Ga", 0.1667, 0.1667, 0.1685], ["Ga", 0.3333, 0.5, 0.1685], ["Ga", 0.5, 0.8333, 0.1685], ["Ga", 0.5, 0.3333, 0.1685], ["Ga", 0.6667, 0.6667, 0.1685], ["Ga", 0.8333, 1.0, 0.1685], ["Ga", 0.6667, 0.1667, 0.1685], ["Ga", 0.8333, 0.5, 0.1685], ["Ga", 0.0, 0.8333, 0.1685], ["Ga", 1.0, 0.3333, 0.1685], ["N", 0.0, 0.5, 0.1823], ["N", 0.1667, 0.8333, 0.1823], ["N", 0.0, 0.0, 0.1823], ["N", 0.1667, 0.3333, 0.1823], ["N", 0.3333, 0.6667, 0.1823], ["N", 0.3333, 0.1667, 0.1823], ["N", 0.5, 0.5, 0.1823], ["N", 0.6667, 0.8333, 0.1823], ["N", 0.5, 0.0, 0.1823], ["N", 0.6667, 0.3333, 0.1823], ["N", 0.8333, 0.6667, 0.1823], ["N", 0.8333, 0.1667, 0.1823], ["Ga", 0.0, 0.5, 0.2246], ["Ga", 0.1667, 0.8333, 0.2246], ["Ga", 0.0, 0.0, 0.2246], ["Ga", 0.1667, 0.3333, 0.2246], ["Ga", 0.3333, 0.6667, 0.2246], ["Ga", 0.3333, 0.1667, 0.2246], ["Ga", 0.5, 0.5, 0.2246], ["Ga", 0.6667, 0.8333, 0.2246], ["Ga", 0.5, 0.0, 0.2246], ["Ga", 0.6667, 0.3333, 0.2246], ["Ga", 0.8333, 0.6667, 0.2246], ["Ga", 0.8333, 0.1667, 0.2246], ["N", 0.1667, 0.6667, 0.2385], ["N", 0.3333, 1.0, 0.2385], ["N", 0.1667, 0.1667, 0.2385], ["N", 0.3333, 0.5, 0.2385], ["N", 0.5, 0.8333, 0.2385], ["N", 0.5, 0.3333, 0.2385], ["N", 0.6667, 0.6667, 0.2385], ["N", 0.8333, 1.0, 0.2385], ["N", 0.6667, 0.1667, 0.2385], ["N", 0.8333, 0.5, 0.2385], ["N", 0.0, 0.8333, 0.2385], ["N", 1.0, 0.3333, 0.2385], ["H", 0.3333, 1.0, 0.2605], ["H", 0.1667, 0.1667, 0.2605], ["H", 0.3333, 0.5, 0.2605], ["H", 0.5, 0.8333, 0.2605], ["H", 0.6667, 0.6667, 0.2605], ["H", 0.6667, 0.1667, 0.2605], ["H", 0.8333, 0.5, 0.2605], ["H", 0.0, 0.8333, 0.2605], ["H", 1.0, 0.3333, 0.2605], ["N", 0.284, 0.1031, 0.8123], ["O", 0.7478, 0.0261, 0.7408], ["N", 0.4776, 0.5479, 0.7643], ["O", 0.0307, 0.8659, 0.9045], ["Si", 0.0981, 0.2662, 0.9017], ["Si", 0.1642, 0.7108, 0.8447], ["Si", 0.7001, 0.8583, 0.9228], ["N", 0.5731, 0.9693, 0.8833], ["Si", 0.4465, 0.9309, 0.7737], ["Si", 0.3956, 0.9441, 0.6697], ["Si", 0.4484, 0.1182, 0.8192], ["O", 0.2927, 0.176, 0.6493], ["Si", 0.862, 0.9964, 0.6578], ["Si", 0.6171, 0.0734, 0.9361], ["Si", 0.7961, 0.5045, 0.727], ["N", 0.8713, 0.9599, 0.9371], ["O", 0.7277, 0.1548, 0.6943], ["Si", 0.7582, 0.2738, 0.8269], ["N", 0.6084, 0.2492, 0.8069], ["O", 0.9786, 0.2244, 0.7181], ["Si", 0.6029, 0.1373, 0.8774], ["O", 0.7902, 0.8374, 0.6436], ["N", 0.7628, 0.7983, 0.7642], ["Si", 0.1684, 0.6705, 0.6624], ["Si", 0.7129, 0.1556, 0.6597], ["Si", 0.7249, 0.396, 0.7854], ["O", 0.0214, 0.1626, 0.9741], ["O", 0.7474, 0.6687, 0.8642], ["O", 0.5535, 0.389, 0.9446], ["O", 0.763, 0.1194, 0.9584], ["Zr", 0.3169, 0.0906, 0.7296], ["O", 0.8022, 0.8878, 0.8888], ["N", 0.2696, 0.33, 0.9088], ["Si", 0.4746, 0.6527, 0.9394], ["O", 0.0617, 0.5725, 0.9182], ["N", 0.0176, 0.5466, 0.6467], ["Zr", 0.9333, 0.4472, 0.8858], ["N", 0.352, 0.6819, 0.9231], ["O", 0.3395, 0.7846, 0.7549], ["N", 0.4768, 0.0149, 0.9575], ["Si", 0.4176, 0.7918, 0.725], ["Si", 0.5513, 0.5231, 0.7004], ["O", 0.8535, 0.9414, 0.8367], ["O", 0.3125, 0.3663, 0.8027], ["Si", 0.7441, 0.814, 0.8562], ["Si", 0.6628, 0.8727, 0.7558], ["O", 0.4523, 0.0464, 0.751], ["Si", 0.6467, 0.6046, 0.7622], ["O", 0.1954, 0.3339, 0.7512], ["O", 0.9851, 0.2524, 0.9262], ["O", 0.7091, 0.5348, 0.786], ["N", 0.4146, 0.8511, 0.6942], ["O", 0.213, 0.8008, 0.8754], ["Si", 0.9097, 0.1222, 0.9483], ["O", 0.414, 0.9667, 0.8055], ["O", 0.5233, 0.4326, 0.8863], ["O", 0.8951, 0.0533, 0.7873], ["O", 0.4108, 0.0939, 0.6855], ["O", 0.5514, 0.7761, 0.7305], ["Si", 0.3359, 0.5001, 0.6618], ["Si", 0.0434, 0.7564, 0.7091], ["Si", 0.2427, 0.2294, 0.8237], ["N", 0.1931, 0.1782, 0.702], ["Zr", 0.4284, 0.7468, 0.8748], ["O", 0.5777, 0.9061, 0.7801], ["O", 0.525, 0.2422, 0.6364], ["O", 0.2909, 0.6215, 0.6523], ["O", 0.8095, 0.1592, 0.8247], ["N", 0.3105, 0.0301, 0.9087], ["O", 0.8163, 0.4568, 0.6947], ["N", 0.2556, 0.8405, 0.6477], ["O", 0.7683, 0.3163, 0.6479], ["Si", 0.7234, 0.4827, 0.9451], ["O", 0.1665, 0.5618, 0.9691], ["O", 0.5859, 0.7668, 0.8503], ["Si", 0.8216, 0.102, 0.7119], ["O", 0.7581, 0.3813, 0.7514], ["N", 0.9534, 0.7834, 0.6838], ["N", 0.6339, 0.9639, 0.9122], ["O", 0.6076, 0.8033, 0.9563], ["N", 0.1908, 0.3449, 0.652], ["Si", 0.1687, 0.1937, 0.6669], ["O", 0.3695, 0.2539, 0.7551], ["Si", 0.8038, 0.7112, 0.6672], ["O", 0.0479, 0.1072, 0.8917], ["Si", 0.3652, 0.3979, 0.8774], ["N", 0.6603, 0.5383, 0.7286], ["O", 0.8333, 0.9867, 0.6917], ["O", 0.6143, 0.187, 0.9127], ["Si", 0.3493, 0.3856, 0.7671], ["N", 0.2819, 0.1038, 0.9602], ["O", 0.4759, 0.1074, 0.8542], ["Si", 0.1797, 0.9247, 0.8858], ["O", 0.0396, 0.0439, 0.7471], ["N", 0.781, 0.5768, 0.6446], ["O", 0.1673, 0.8978, 0.7246], ["O", 0.6546, 0.6618, 0.6824], ["O", 0.9435, 0.6453, 0.7346], ["N", 0.7494, 0.2864, 0.864], ["Si", 0.914, 0.0973, 0.821], ["N", 0.0382, 0.5445, 0.851], ["Si", 0.1045, 0.1998, 0.7302], ["Si", 0.6629, 0.5815, 0.8934], ["Zr", 0.1683, 0.449, 0.8402], ["O", 0.7855, 0.6318, 0.9609], ["O", 0.0289, 0.0615, 0.6489], ["O", 0.4291, 0.5331, 0.963], ["Zr", 0.3804, 0.2397, 0.9268], ["O", 0.3259, 0.273, 0.8545], ["O", 0.3961, 0.5152, 0.6952], ["O", 0.1265, 0.9602, 0.8552], ["O", 0.141, 0.7942, 0.819], ["O", 0.1283, 0.6758, 0.6958], ["Si", 0.1406, 0.9408, 0.8199], ["N", 0.8082, 0.0992, 0.6425], ["O", 0.5453, 0.0312, 0.6492], ["O", 0.7681, 0.381, 0.9615], ["O", 0.4678, 0.533, 0.6417], ["N", 0.0827, 0.2171, 0.8289], ["O", 0.0195, 0.9087, 0.7964], ["Si", 0.853, 0.4854, 0.6604], ["O", 0.0567, 0.3511, 0.8784], ["O", 0.2072, 0.8077, 0.9521], ["N", 0.3371, 0.5205, 0.8643], ["O", 0.8555, 0.4088, 0.8057], ["O", 0.2991, 0.6938, 0.8376], ["O", 0.5108, 0.3665, 0.6862], ["Si", 0.1979, 0.6534, 0.9388], ["Si", 0.3136, 0.9784, 0.9444], ["Si", 0.9545, 0.9568, 0.9059], ["O", 0.7657, 0.5291, 0.9097], ["Si", 0.9306, 0.9419, 0.7726], ["Si", 0.446, 0.2344, 0.6655], ["N", 0.6005, 0.6787, 0.9124]]}, "structure_after_r2scan": {"lattice_angstrom": [[9.567, 5.524, 0.0], [-9.567, 5.524, 0.0], [0.0, 0.0, 46.252]], "sites_fractional": [["Ga", 0.0071, 0.5036, 0.607], ["Ga", 0.1838, 0.8393, 0.6095], ["Ga", 0.0129, 0.0026, 0.6044], ["Ga", 0.1721, 0.3368, 0.6095], ["Ga", 0.3358, 0.6652, 0.6067], ["Ga", 0.3477, 0.1781, 0.6058], ["Ga", 0.5014, 0.5063, 0.6047], ["Ga", 0.6835, 0.8325, 0.6054], ["Ga", 0.51, 0.0048, 0.606], ["Ga", 0.6643, 0.3319, 0.6061], ["Ga", 0.834, 0.6533, 0.6073], ["Ga", 0.8407, 0.1643, 0.6042], ["N", 0.1751, 0.6716, 0.5927], ["N", 0.3439, 0.0079, 0.5936], ["N", 0.1754, 0.1719, 0.5932], ["N", 0.3304, 0.5009, 0.5918], ["N", 0.5098, 0.8336, 0.5963], ["N", 0.5043, 0.3443, 0.5905], ["N", 0.6742, 0.6665, 0.592], ["N", 0.8446, 0.9983, 0.591], ["N", 0.6727, 0.1678, 0.5922], ["N", 0.8364, 0.492, 0.5917], ["N", 0.0086, 0.8305, 0.596], ["N", 0.0067, 0.3349, 0.5939], ["Ga", 0.1674, 0.6672, 0.5506], ["Ga", 0.3339, 0.0008, 0.5507], ["Ga", 0.1683, 0.1688, 0.5505], ["Ga", 0.3319, 0.4994, 0.5501], ["Ga", 0.5007, 0.8328, 0.5508], ["Ga", 0.5006, 0.3349, 0.5493], ["Ga", 0.6676, 0.666, 0.55], ["Ga", 0.8346, 0.9998, 0.5493], ["Ga", 0.6674, 0.1676, 0.5501], ["Ga", 0.8335, 0.4985, 0.5502], ["Ga", 0.0011, 0.832, 0.5514], ["Ga", 0.002, 0.3347, 0.551], ["N", 0.0, 0.5, 0.5366], ["N", 0.1667, 0.8333, 0.5366], ["N", 0.0, 0.0, 0.5366], ["N", 0.1667, 0.3333, 0.5366], ["N", 0.3333, 0.6667, 0.5366], ["N", 0.3333, 0.1667, 0.5366], ["N", 0.5, 0.5, 0.5366], ["N", 0.6667, 0.8333, 0.5366], ["N", 0.5, 0.0, 0.5366], ["N", 0.6667, 0.3333, 0.5366], ["N", 0.8333, 0.6667, 0.5366], ["N", 0.8333, 0.1667, 0.5366], ["Ga", 0.0, 0.5, 0.4943], ["Ga", 0.1667, 0.8333, 0.4943], ["Ga", 0.0, 0.0, 0.4943], ["Ga", 0.1667, 0.3333, 0.4943], ["Ga", 0.3333, 0.6667, 0.4943], ["Ga", 0.3333, 0.1667, 0.4943], ["Ga", 0.5, 0.5, 0.4943], ["Ga", 0.6667, 0.8333, 0.4943], ["Ga", 0.5, 0.0, 0.4943], ["Ga", 0.6667, 0.3333, 0.4943], ["Ga", 0.8333, 0.6667, 0.4943], ["Ga", 0.8333, 0.1667, 0.4943], ["N", 0.1667, 0.6667, 0.4805], ["N", 0.3333, 1.0, 0.4805], ["N", 0.1667, 0.1667, 0.4805], ["N", 0.3333, 0.5, 0.4805], ["N", 0.5, 0.8333, 0.4805], ["N", 0.5, 0.3333, 0.4805], ["N", 0.6667, 0.6667, 0.4805], ["N", 0.8333, 1.0, 0.4805], ["N", 0.6667, 0.1667, 0.4805], ["N", 0.8333, 0.5, 0.4805], ["N", 0.0, 0.8333, 0.4805], ["N", 1.0, 0.3333, 0.4805], ["Ga", 0.1667, 0.6667, 0.4382], ["Ga", 0.3333, 1.0, 0.4382], ["Ga", 0.1667, 0.1667, 0.4382], ["Ga", 0.3333, 0.5, 0.4382], ["Ga", 0.5, 0.8333, 0.4382], ["Ga", 0.5, 0.3333, 0.4382], ["Ga", 0.6667, 0.6667, 0.4382], ["Ga", 0.8333, 1.0, 0.4382], ["Ga", 0.6667, 0.1667, 0.4382], ["Ga", 0.8333, 0.5, 0.4382], ["Ga", 0.0, 0.8333, 0.4382], ["Ga", 1.0, 0.3333, 0.4382], ["N", 0.0, 0.5, 0.4243], ["N", 0.1667, 0.8333, 0.4243], ["N", 0.0, 0.0, 0.4243], ["N", 0.1667, 0.3333, 0.4243], ["N", 0.3333, 0.6667, 0.4243], ["N", 0.3333, 0.1667, 0.4243], ["N", 0.5, 0.5, 0.4243], ["N", 0.6667, 0.8333, 0.4243], ["N", 0.5, 0.0, 0.4243], ["N", 0.6667, 0.3333, 0.4243], ["N", 0.8333, 0.6667, 0.4243], ["N", 0.8333, 0.1667, 0.4243], ["Ga", 0.0, 0.5, 0.382], ["Ga", 0.1667, 0.8333, 0.382], ["Ga", 0.0, 0.0, 0.382], ["Ga", 0.1667, 0.3333, 0.382], ["Ga", 0.3333, 0.6667, 0.382], ["Ga", 0.3333, 0.1667, 0.382], ["Ga", 0.5, 0.5, 0.382], ["Ga", 0.6667, 0.8333, 0.382], ["Ga", 0.5, 0.0, 0.382], ["Ga", 0.6667, 0.3333, 0.382], ["Ga", 0.8333, 0.6667, 0.382], ["Ga", 0.8333, 0.1667, 0.382], ["N", 0.1667, 0.6667, 0.3682], ["N", 0.3333, 1.0, 0.3682], ["N", 0.1667, 0.1667, 0.3682], ["N", 0.3333, 0.5, 0.3682], ["N", 0.5, 0.8333, 0.3682], ["N", 0.5, 0.3333, 0.3682], ["N", 0.6667, 0.6667, 0.3682], ["N", 0.8333, 1.0, 0.3682], ["N", 0.6667, 0.1667, 0.3682], ["N", 0.8333, 0.5, 0.3682], ["N", 0.0, 0.8333, 0.3682], ["N", 1.0, 0.3333, 0.3682], ["H", 0.3333, 1.0, 0.3461], ["H", 0.1667, 0.1667, 0.3461], ["H", 0.3333, 0.5, 0.3461], ["H", 0.5, 0.8333, 0.3461], ["H", 0.6667, 0.6667, 0.3461], ["H", 0.6667, 0.1667, 0.3461], ["H", 0.8333, 0.5, 0.3461], ["H", 0.0, 0.8333, 0.3461], ["H", 1.0, 0.3333, 0.3461], ["Ga", 0.0009, 0.5055, 0.0007], ["Ga", 0.1608, 0.8318, 0.0025], ["Ga", 0.9995, 0.0124, 0.0017], ["Ga", 0.152, 0.32, 0.0029], ["Ga", 0.3123, 0.6507, 0.0002], ["Ga", 0.3296, 0.1608, 0.9986], ["Ga", 0.4877, 0.5, 0.9986], ["Ga", 0.6532, 0.8255, 0.9985], ["Ga", 0.4911, 0.9963, 0.9984], ["Ga", 0.6737, 0.3385, 0.9988], ["Ga", 0.8245, 0.6643, 0.9999], ["Ga", 0.8212, 0.1639, 0.0032], ["N", 0.1601, 0.6692, 0.0162], ["N", 0.3289, 0.9964, 0.0143], ["N", 0.1708, 0.1654, 0.0161], ["N", 0.3186, 0.4897, 0.0146], ["N", 0.4866, 0.8248, 0.0114], ["N", 0.4994, 0.3349, 0.0104], ["N", 0.6568, 0.6642, 0.0131], ["N", 0.8206, 0.9937, 0.0128], ["N", 0.6564, 0.1648, 0.0135], ["N", 0.834, 0.5043, 0.0147], ["N", 0.9929, 0.837, 0.0112], ["N", 0.9902, 0.333, 0.0136], ["Ga", 0.1662, 0.667, 0.0577], ["Ga", 0.3334, 0.0001, 0.0564], ["Ga", 0.1685, 0.1668, 0.0575], ["Ga", 0.3322, 0.499, 0.0566], ["Ga", 0.498, 0.8323, 0.0553], ["Ga", 0.5, 0.3338, 0.0548], ["Ga", 0.6651, 0.6663, 0.0558], ["Ga", 0.831, 0.998, 0.0564], ["Ga", 0.6642, 0.1667, 0.0563], ["Ga", 0.8335, 0.5005, 0.0566], ["Ga", 0.9986, 0.8333, 0.056], ["Ga", 0.9993, 0.3342, 0.0569], ["N", 0.0, 0.5, 0.07], ["N", 0.1667, 0.8333, 0.07], ["N", 0.0, 0.0, 0.07], ["N", 0.1667, 0.3333, 0.07], ["N", 0.3333, 0.6667, 0.07], ["N", 0.3333, 0.1667, 0.07], ["N", 0.5, 0.5, 0.07], ["N", 0.6667, 0.8333, 0.07], ["N", 0.5, 0.0, 0.07], ["N", 0.6667, 0.3333, 0.07], ["N", 0.8333, 0.6667, 0.07], ["N", 0.8333, 0.1667, 0.07], ["Ga", 0.0, 0.5, 0.1123], ["Ga", 0.1667, 0.8333, 0.1123], ["Ga", 0.0, 0.0, 0.1123], ["Ga", 0.1667, 0.3333, 0.1123], ["Ga", 0.3333, 0.6667, 0.1123], ["Ga", 0.3333, 0.1667, 0.1123], ["Ga", 0.5, 0.5, 0.1123], ["Ga", 0.6667, 0.8333, 0.1123], ["Ga", 0.5, 0.0, 0.1123], ["Ga", 0.6667, 0.3333, 0.1123], ["Ga", 0.8333, 0.6667, 0.1123], ["Ga", 0.8333, 0.1667, 0.1123], ["N", 0.1667, 0.6667, 0.1261], ["N", 0.3333, 1.0, 0.1261], ["N", 0.1667, 0.1667, 0.1261], ["N", 0.3333, 0.5, 0.1261], ["N", 0.5, 0.8333, 0.1261], ["N", 0.5, 0.3333, 0.1261], ["N", 0.6667, 0.6667, 0.1261], ["N", 0.8333, 1.0, 0.1261], ["N", 0.6667, 0.1667, 0.1261], ["N", 0.8333, 0.5, 0.1261], ["N", 0.0, 0.8333, 0.1261], ["N", 1.0, 0.3333, 0.1261], ["Ga", 0.1667, 0.6667, 0.1685], ["Ga", 0.3333, 1.0, 0.1685], ["Ga", 0.1667, 0.1667, 0.1685], ["Ga", 0.3333, 0.5, 0.1685], ["Ga", 0.5, 0.8333, 0.1685], ["Ga", 0.5, 0.3333, 0.1685], ["Ga", 0.6667, 0.6667, 0.1685], ["Ga", 0.8333, 1.0, 0.1685], ["Ga", 0.6667, 0.1667, 0.1685], ["Ga", 0.8333, 0.5, 0.1685], ["Ga", 0.0, 0.8333, 0.1685], ["Ga", 1.0, 0.3333, 0.1685], ["N", 0.0, 0.5, 0.1823], ["N", 0.1667, 0.8333, 0.1823], ["N", 0.0, 0.0, 0.1823], ["N", 0.1667, 0.3333, 0.1823], ["N", 0.3333, 0.6667, 0.1823], ["N", 0.3333, 0.1667, 0.1823], ["N", 0.5, 0.5, 0.1823], ["N", 0.6667, 0.8333, 0.1823], ["N", 0.5, 0.0, 0.1823], ["N", 0.6667, 0.3333, 0.1823], ["N", 0.8333, 0.6667, 0.1823], ["N", 0.8333, 0.1667, 0.1823], ["Ga", 0.0, 0.5, 0.2246], ["Ga", 0.1667, 0.8333, 0.2246], ["Ga", 0.0, 0.0, 0.2246], ["Ga", 0.1667, 0.3333, 0.2246], ["Ga", 0.3333, 0.6667, 0.2246], ["Ga", 0.3333, 0.1667, 0.2246], ["Ga", 0.5, 0.5, 0.2246], ["Ga", 0.6667, 0.8333, 0.2246], ["Ga", 0.5, 0.0, 0.2246], ["Ga", 0.6667, 0.3333, 0.2246], ["Ga", 0.8333, 0.6667, 0.2246], ["Ga", 0.8333, 0.1667, 0.2246], ["N", 0.1667, 0.6667, 0.2385], ["N", 0.3333, 1.0, 0.2385], ["N", 0.1667, 0.1667, 0.2385], ["N", 0.3333, 0.5, 0.2385], ["N", 0.5, 0.8333, 0.2385], ["N", 0.5, 0.3333, 0.2385], ["N", 0.6667, 0.6667, 0.2385], ["N", 0.8333, 1.0, 0.2385], ["N", 0.6667, 0.1667, 0.2385], ["N", 0.8333, 0.5, 0.2385], ["N", 0.0, 0.8333, 0.2385], ["N", 1.0, 0.3333, 0.2385], ["H", 0.3333, 1.0, 0.2605], ["H", 0.1667, 0.1667, 0.2605], ["H", 0.3333, 0.5, 0.2605], ["H", 0.5, 0.8333, 0.2605], ["H", 0.6667, 0.6667, 0.2605], ["H", 0.6667, 0.1667, 0.2605], ["H", 0.8333, 0.5, 0.2605], ["H", 0.0, 0.8333, 0.2605], ["H", 1.0, 0.3333, 0.2605], ["N", 0.2906, 0.1028, 0.8119], ["O", 0.7525, 0.0311, 0.7413], ["N", 0.4784, 0.5519, 0.7625], ["O", 0.038, 0.8663, 0.9038], ["Si", 0.1101, 0.2692, 0.9006], ["Si", 0.1698, 0.7106, 0.8435], ["Si", 0.7109, 0.8652, 0.9226], ["N", 0.5812, 0.9718, 0.8842], ["Si", 0.4502, 0.9301, 0.7736], ["Si", 0.3972, 0.9461, 0.6695], ["Si", 0.4544, 0.1173, 0.8188], ["O", 0.2947, 0.1771, 0.6492], ["Si", 0.8641, 0.9983, 0.6583], ["Si", 0.6257, 0.08, 0.9361], ["Si", 0.8001, 0.5065, 0.7273], ["N", 0.8822, 0.9653, 0.9368], ["O", 0.7282, 0.156, 0.6947], ["Si", 0.7651, 0.2786, 0.8269], ["N", 0.6138, 0.2494, 0.8068], ["O", 0.982, 0.2272, 0.718], ["Si", 0.6094, 0.1386, 0.8771], ["O", 0.7934, 0.8393, 0.6443], ["N", 0.7653, 0.7991, 0.7641], ["Si", 0.1703, 0.6735, 0.6628], ["Si", 0.7149, 0.1581, 0.66], ["Si", 0.7272, 0.3984, 0.7856], ["O", 0.0287, 0.1689, 0.9736], ["O", 0.7607, 0.6778, 0.864], ["O", 0.5577, 0.3981, 0.9434], ["O", 0.7734, 0.1271, 0.9577], ["Zr", 0.323, 0.091, 0.7293], ["O", 0.8122, 0.8954, 0.8886], ["N", 0.2819, 0.3369, 0.9076], ["Si", 0.486, 0.6587, 0.9384], ["O", 0.0743, 0.5705, 0.9167], ["N", 0.0199, 0.5492, 0.647], ["Zr", 0.9467, 0.4454, 0.8851], ["N", 0.3674, 0.6888, 0.9205], ["O", 0.3436, 0.7848, 0.7547], ["N", 0.4848, 0.0185, 0.9573], ["Si", 0.4214, 0.7934, 0.7246], ["Si", 0.5526, 0.5246, 0.7009], ["O", 0.8646, 0.9499, 0.8369], ["O", 0.3251, 0.3685, 0.8017], ["Si", 0.7548, 0.8215, 0.856], ["Si", 0.6679, 0.8761, 0.7556], ["O", 0.4565, 0.0468, 0.7513], ["Si", 0.6473, 0.6051, 0.7618], ["O", 0.1978, 0.3326, 0.7512], ["O", 0.9961, 0.2569, 0.9249], ["O", 0.7048, 0.5333, 0.7862], ["N", 0.4138, 0.8526, 0.6942], ["O", 0.2196, 0.8014, 0.8742], ["Si", 0.9195, 0.1284, 0.9474], ["O", 0.4169, 0.9643, 0.8055], ["O", 0.5364, 0.4421, 0.8846], ["O", 0.8968, 0.0527, 0.7871], ["O", 0.4126, 0.0958, 0.6854], ["O", 0.5584, 0.7835, 0.7297], ["Si", 0.3376, 0.5024, 0.6621], ["Si", 0.0451, 0.7585, 0.7098], ["Si", 0.2525, 0.2316, 0.8225], ["N", 0.196, 0.1791, 0.7018], ["Zr", 0.4347, 0.7518, 0.8729], ["O", 0.5813, 0.9058, 0.7801], ["O", 0.5297, 0.2464, 0.6369], ["O", 0.2912, 0.6228, 0.6526], ["O", 0.824, 0.1703, 0.8242], ["N", 0.3181, 0.0328, 0.9074], ["O", 0.8202, 0.4581, 0.695], ["N", 0.2565, 0.8427, 0.6478], ["O", 0.7724, 0.3188, 0.6483], ["Si", 0.7279, 0.4865, 0.9446], ["O", 0.1897, 0.5737, 0.9672], ["O", 0.5966, 0.7738, 0.8499], ["Si", 0.8241, 0.1051, 0.7121], ["O", 0.7649, 0.385, 0.7519], ["N", 0.9526, 0.786, 0.6852], ["N", 0.6473, 0.9736, 0.9122], ["O", 0.6172, 0.8093, 0.9558], ["N", 0.1933, 0.3467, 0.6521], ["Si", 0.1711, 0.1955, 0.6668], ["O", 0.3772, 0.2579, 0.754], ["Si", 0.8049, 0.7139, 0.6678], ["O", 0.0619, 0.1096, 0.8918], ["Si", 0.3775, 0.4049, 0.8762], ["N", 0.663, 0.5376, 0.7287], ["O", 0.8351, 0.989, 0.6921], ["O", 0.6181, 0.1905, 0.9123], ["Si", 0.3545, 0.3878, 0.7659], ["N", 0.2938, 0.1088, 0.9588], ["O", 0.4822, 0.1055, 0.8538], ["Si", 0.1871, 0.926, 0.8849], ["O", 0.0416, 0.0452, 0.7468], ["N", 0.7838, 0.5799, 0.6453], ["O", 0.1701, 0.8992, 0.7254], ["O", 0.6554, 0.664, 0.6829], ["O", 0.9466, 0.6474, 0.7353], ["N", 0.7552, 0.2876, 0.864], ["Si", 0.9236, 0.1031, 0.8202], ["N", 0.0489, 0.5428, 0.85], ["Si", 0.107, 0.2002, 0.7299], ["Si", 0.6754, 0.5892, 0.8928], ["Zr", 0.1812, 0.4518, 0.8385], ["O", 0.7921, 0.6338, 0.9611], ["O", 0.0306, 0.064, 0.649], ["O", 0.4366, 0.5419, 0.9627], ["Zr", 0.3907, 0.2421, 0.925], ["O", 0.3358, 0.2792, 0.8534], ["O", 0.3974, 0.5176, 0.6955], ["O", 0.1326, 0.9608, 0.8545], ["O", 0.1421, 0.7927, 0.8183], ["O", 0.1283, 0.6774, 0.6961], ["Si", 0.1456, 0.9412, 0.8192], ["N", 0.8102, 0.1011, 0.6431], ["O", 0.5472, 0.0341, 0.6493], ["O", 0.7654, 0.3796, 0.9613], ["O", 0.4693, 0.5364, 0.6418], ["N", 0.0935, 0.2204, 0.8274], ["O", 0.0243, 0.9121, 0.796], ["Si", 0.8555, 0.4875, 0.6608], ["O", 0.0661, 0.3478, 0.8763], ["O", 0.2192, 0.8102, 0.9479], ["N", 0.3475, 0.5271, 0.8633], ["O", 0.8581, 0.4176, 0.8065], ["O", 0.3069, 0.698, 0.836], ["O", 0.5114, 0.3682, 0.6865], ["Si", 0.2135, 0.6584, 0.9366], ["Si", 0.3231, 0.9811, 0.9428], ["Si", 0.9646, 0.9597, 0.9057], ["O", 0.7741, 0.5348, 0.9097], ["Si", 0.9333, 0.9422, 0.7722], ["Si", 0.448, 0.237, 0.6655], ["N", 0.616, 0.6855, 0.9125]]}, "definitions": "The barrier for holes is the channel's valence edge less the insulator's, and that for electrons is the insulator's conduction edge less the channel's. By our own rule, the glass's valence edge passes over one filled level for every 20 anions, which in oxides usually puts it 0.2 to 0.7 eV under the highest, and with nitrogen can put it further. Its conduction edge passes over up to as many empty levels that are spread over fewer than ten atoms.", "notes_on_the_results": {"why_null": "Most of this design's stacks have no gap, so charge can cross their interfaces and pin the line-up. The mean barriers are left null, as are those of each stack with no gap."}, "run_times": ["r²SCAN and HSE06 on the channel's crystal (4 atoms): 11 s on 16 vCPUs (Intel Xeon).", "melt, quench and vibrations of the glass with PET-MAD, 6 runs (115 atoms): 2,120 to 2,953 s each on 4 vCPUs (AMD EPYC).", "r²SCAN relaxation of the glass in the DFT code, 5 runs (115 atoms): 186 to 619 s each on 16 vCPUs (Intel Xeon).", "levels of the glass in the DFT code, once with HSE06 and twice with dielectric-dependent PBE0, 5 runs (115 atoms): 243 to 343 s each on 16 vCPUs (Intel Xeon).", "r²SCAN relaxation of the glass in the DFT code, with no result: 742 s on 16 vCPUs (Intel Xeon).", "melt and quench of the insulator on the channel with PET-MAD, 10 runs (302 atoms): 1,487 to 3,063 s each on 16 vCPUs (AMD EPYC).", "r²SCAN relaxation of the stack in the DFT code, 10 runs (392 atoms): 412 to 1,457 s each on 16 vCPUs (Intel Xeon)."]}